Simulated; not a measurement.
{"formula": "CaLa2ZrO6", "space_group": "R-3", "property": "elastic stiffness", "method": {"name": "r²SCAN, from the stresses under strains of about 1% with the atoms relaxed, at 0 K", "program": "dft", "known_error": "In our tests of r²SCAN on semiconductors and insulators without moments, the bulk modulus was typically 6% from the measured one (167 crystals), and the shear modulus 4%, mostly too high (57)."}, "notes": ["The constants are the independent ones, in Voigt's notation, with x along a and y in the plane of a and b.", "The first three moduli are a polycrystal's, as Hill's means of Reuss's and Voigt's bounds, and they give the sound speeds and the Debye temperature. The hydrostatic bulk modulus is a single crystal's, in the limit of zero pressure. The minimum conductivity is Cahill's estimate of what vibrations alone would carry in the same solid fully disordered, at high temperature, and isn't the crystal's.", "An elastically stable crystal can still have unstable vibrations.", "The remaining notes are on the crystal's structure and ground state.", "The gap in r²SCAN is typically 20 to 30% too narrow, by our tests."], "structure": {"cell": {"a": 5.985, "c": 14.381}, "sites": [["Ca", "3a", 0, 0, 0], ["La", "6c", 0, 0, 0.2661], ["Zr", "3b", 0, 0, 0.5], ["O", "18f", 0.04, 0.2999, 0.5868]], "relaxed_in": "r²SCAN", "starting_structure": "a calculated one from the Alexandria database"}, "values": {"bulk_modulus_GPa": 103, "shear_modulus_GPa": 57.4, "young_modulus_GPa": 145, "poisson_ratio": 0.27, "elastically_stable": true, "elastic_constants_GPa": {"C11": 226, "C12": 101, "C13": 42.1, "C33": 149, "C44": 49.8, "C14": 1.5, "C15": -13.7}, "density_g_per_cm3": 5.64, "hydrostatic_bulk_modulus_GPa": 98.8, "bulk_modulus_bounds_GPa": [98.8, 108], "shear_modulus_bounds_GPa": [54.7, 60.0], "universal_anisotropy_index": 0.58, "bulk_over_shear_modulus": 1.8, "young_moduli_along_x_y_z_GPa": [169, 169, 138], "linear_compressibilities_along_x_y_z_per_TPa": [2.37, 2.37, 5.39], "longitudinal_sound_speed_km_per_s": 5.65, "transverse_sound_speed_km_per_s": 3.19, "mean_sound_speed_km_per_s": 3.55, "debye_temperature_K": 429, "minimum_lattice_thermal_conductivity_W_per_m_K": 1.1}, "ground_state": {"method": "r²SCAN", "program": "dft", "energy_above_hull_meV_per_atom": 39, "magnetic_order": "none"}, "run_times": {"this_property": ["r²SCAN relaxation in a fixed cell for the elastic constants, 4 runs (10 atoms, 5×5×5 k-mesh): from 12 s (4 steps) to 16 s (5 steps) on 16 vCPUs (AMD EPYC), summing to 55 s.", "r²SCAN relaxation in a fixed cell for the elastic constants (10 atoms, 5×5×5 k-mesh, 1 step): 10 s on 4 vCPUs (AMD EPYC).", "Together these used 15 vCPU-minutes."]}}